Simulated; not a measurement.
{"formula": "Np(SeO3)2", "space_group": "P2_1/c", "property": "Bader charges", "method": {"name": "r²SCAN+U (U = 1 eV on Np), with Bader's analysis of the density", "program": "our DFT code", "known_error": "In our tests on over 100 crystals, our DFT code's and VASP's mean charges of an element differed by 0.01 e in the median, and by about 0.3 e at most, in perchlorates, where our DFT code's match a calculation with all the electrons."}, "notes": ["A Bader charge is not an oxidation state: in a salt it's usually smaller, and in an alloy it also counts how the atoms share the space.", "Our own script averages the atoms' charges, and gives any maximum of the density on a bond between two like atoms of a non-metal or metalloid to those atoms.", "The values leave out spin–orbit coupling.", "The remaining notes are on the crystal's structure and ground state.", "The ground state's moments on neptunium are the spins alone, without the orbital moments that spin–orbit coupling brings. The real moments on neptunium, and their order, may be quite different, or they may vanish.", "r²SCAN+U can choose the wrong magnetic order, or give one to a crystal that really has none."], "caution": "The crystal's structure or ground state is in some doubt; see the notes after the results.", "structure": {"cell": {"a": 7.033, "b": 10.753, "c": 8.668, "beta": 125.64}, "sites": [["Np", "4e", 0.2453, 0.0976, 0.4893], ["Se", "4e", 0.1943, 0.7165, 0.9317], ["Se", "4e", 0.2857, 0.073, 0.072], ["O", "4e", 0.0089, 0.6021, 0.9159], ["O", "4e", 0.0516, 0.743, 0.2019], ["O", "4e", 0.1517, 0.0847, 0.1831], ["O", "4e", 0.3875, 0.6057, 0.957], ["O", "4e", 0.4129, 0.2173, 0.1222], ["O", "4e", 0.4707, 0.016, 0.782]], "relaxed_in": "r²SCAN+U (U = 1 eV on Np)", "starting_structure": "a measured one from the Crystallography Open Database"}, "values": {"mean_charges_e": {"Np": 2.7, "Se": 2.13, "O": -1.16}, "mean_basin_volumes_Å3": {"Np": 16.1, "Se": 15.1, "O": 14.5}}, "ground_state": {"method": "r²SCAN+U", "program": "our DFT code", "energy_above_hull_meV_per_atom": 0, "magnetic_order": "ferromagnetic", "kind_of_order_is_decided_in_this_method": false}, "notes_on_the_results": {"notes": ["The remaining notes are on the crystal's structure and ground state.", "The magnetic order is undecided, since the lowest states are too close to rank with confidence.", "The gap depends on the order: in r²SCAN+U and on the same k-points, another state, with opposed spins and no net moment, has a gap that is 0.14 eV wider."]}, "run_times": {"this_property": ["Our DFT code, r²SCAN+U single point with Bader charges (36 atoms, 108 k-points, spin-polarised): 3.0 min on 16 vCPUs (AMD EPYC)."]}}